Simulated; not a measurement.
{"material": "amorphous SiO₂/largely crystalline HfO₂ with an oxide layer of 50% La and 50% Lu", "family": "dipole layers between amorphous silica and largely crystalline hafnia", "design": {"dopant": "La", "codopant": "Lu", "share": 50}, "added_cations_1e14_per_cm2": {"La": 3.63, "Lu": 3.63}, "method": "Learned potentials made this structure. NEP89 quenched the two films, and PET-MAD relaxed them, and then, with every mass set to 25 u, melted the middle of the stack at 5000 K, held it at 3200 K for 4.5 ps, cooled it to 1400 K in 9 ps and then to 100 K, and relaxed it. r²SCAN at 500 eV (PAW, Γ point, dipole correction) then relaxed it for up to 12 steps, towards 0.12 eV/Å. Atoms tagged 0 stayed where the potentials put them, and those tagged 2 moved as one body. The undoped stacks' and crystalline oxides' values were calculated beforehand in the DFT code, with the same PAW files. A threshold shift is the vacuum step of a blank, which is the same stack with a layer of HfO₂, less this stack's.", "check_against_measurements": "This method missed its check: for six elements, differences between mean shifts were 0.32 V off, where 0.25 was allowed and predicting no change gives 0.44. That supports a large change's direction, and not its size. The other quantities are unchecked. No measured shift was compared for Lu.", "limits": "There is no silicon channel, gate metal or fixed charge, and the layer was put at the interface by hand. The potentials have no explicit long-range electrostatics. PET-MAD's energies favour large dipoles more than r²SCAN's do, so it probably exaggerates differences between layers. The slab's free faces can set its gap. The melt's height is fixed by an assumed volume for each oxide, which the added thickness mostly repeats.", "note": "This is one small glass. Its step scatters from glass to glass by 0.6 to 1.2 V, depending on the layer, so only the mean of many is a prediction. A state's shares are as the DFT code divides it among the atoms, and another division would give other shares.", "zero_of_the_shifts": "The blank only adds HfO₂ to HfO₂, which should shift nothing, yet its vacuum step lies 0.26 ± 0.05 V from that of the stack with no layer, for an unknown cause. So the zero of these shifts is unsure by about that much, and those from the blank were mostly more negative than the measured ones.", "threshold_shift_of_all_cells_V": {"mean": -0.413, "standard_error": 0.068, "cells": 128, "mean_from_the_stack_with_no_layer": -0.148}, "r2SCAN": {"vacuum_step_hafnia_less_silica_eV": -1.965, "slab_gap_eV": 3.885, "highest_filled_state_shares": {"O": 0.91, "Si": 0.02, "Hf": 0.02, "La": 0.0, "Lu": 0.04}, "lowest_empty_state_shares": {"O": 0.4, "Si": 0.0, "Hf": 0.6, "La": 0.0, "Lu": 0.0}, "threshold_shift_V": 0.189, "largest_force_left_eV_per_angstrom": 0.148, "dopants": {"La": {"effective_coordination_number": 5.48, "oxygen_bond_angstrom": 2.413, "share_of_its_oxygens_on_Si": 0.5, "share_of_its_oxygens_on_Hf": 0.59}, "Lu": {"effective_coordination_number": 5.7, "oxygen_bond_angstrom": 2.233, "share_of_its_oxygens_on_Si": 0.55, "share_of_its_oxygens_on_Hf": 0.68}}, "Si_O_Si_bridges": 39, "oxygens_on_one_Si": 18, "O_O_bonds": 0}, "structure_from_the_learned_potentials": {"cell_angstrom": [10.5, 10.5, 30.0], "elements": "O O Si O Si Si Si O O O O Si O O O O O O O Si O Si O Si O Si Si O O Si O Si O O O O O Si O O Si O Si Si O O Si O O O O Si Si O O O Si O Si O O O O O O O O Si O Si Si O O O O O Hf O O Hf Hf Hf O O Hf O O O O O Hf O O Hf Hf Hf Hf O O O O O Hf O Hf O O O Hf O O O O O O O Hf Hf Hf Hf Hf O Hf Hf O O O O O O Hf O O Hf O O O Hf O O Hf O O O O O La O O O La O O Lu Lu La O Lu O La O Lu O O", "tags": "10101110010010010110101010010010010000111011101000000100111001110110001011212111111121122221121212111121122121122222111111212111111121111221111111111111111111111111", "positions_angstrom": [[3.514, 1.464, 10.316], [4.858, 1.587, 7.892], [5.063, 6.969, 9.759], [4.294, 5.002, 6.97], [0.566, 3.526, 11.937], [4.247, 2.522, 14.422], [9.578, 10.191, 13.743], [9.667, 4.363, 6.374], [8.791, 8.791, 8.518], [1.69, 4.644, 12.142], [9.619, 6.216, 8.038], [8.195, 3.984, 6.995], [4.558, 6.26, 11.096], [8.882, 0.385, 5.423], [7.023, 5.058, 6.639], [10.324, 3.592, 10.447], [2.601, 3.229, 6.158], [3.921, 2.324, 12.829], [7.968, 2.562, 11.027], [2.325, 1.642, 6.259], [10.094, 5.978, 15.24], [7.65, 1.052, 6.269], [0.395, 0.301, 14.546], [9.894, 7.629, 8.774], [5.952, 7.52, 14.688], [5.708, 5.776, 7.227], [1.197, 8.036, 6.498], [1.501, 7.142, 13.44], [0.794, 8.129, 8.096], [0.125, 5.529, 6.944], [5.917, 8.354, 9.995], [8.999, 10.402, 8.523], [2.305, 1.253, 7.862], [2.76, 10.44, 12.282], [0.942, 1.291, 5.516], [7.701, 0.554, 7.821], [5.988, 5.991, 8.814], [3.509, 1.893, 8.769], [8.754, 0.716, 12.778], [8.77, 6.772, 13.005], [5.36, 8.928, 14.068], [0.524, 9.231, 5.646], [6.401, 9.158, 11.286], [2.886, 1.452, 11.829], [0.701, 0.589, 20.219], [8.339, 3.732, 8.592], [1.012, 6.728, 14.96], [3.242, 3.494, 8.778], [4.696, 9.592, 7.335], [5.389, 7.23, 6.565], [7.774, 2.646, 6.216], [4.857, 0.524, 6.634], [4.173, 8.086, 7.243], [8.148, 5.094, 10.82], [3.883, 7.493, 8.736], [3.593, 0.827, 5.65], [8.747, 3.787, 10.128], [1.392, 2.105, 11.934], [9.25, 7.853, 11.884], [1.544, 5.079, 7.604], [6.196, 0.616, 5.735], [10.187, 9.024, 12.722], [6.232, 10.187, 14.442], [9.96, 7.49, 10.447], [0.556, 6.672, 5.877], [9.129, 0.422, 10.064], [5.34, 8.796, 12.439], [10.387, 0.167, 6.003], [2.803, 8.039, 6.382], [2.924, 4.26, 7.373], [8.134, 0.944, 11.249], [10.269, 0.291, 7.613], [5.07, 2.736, 21.407], [8.46, 0.926, 21.741], [6.126, 4.465, 22.753], [2.353, 8.069, 20.404], [1.852, 6.212, 23.73], [5.04, 6.251, 21.278], [6.487, 1.074, 18.459], [1.355, 6.346, 19.954], [6.039, 3.971, 16.251], [1.405, 1.416, 16.24], [7.51, 5.143, 15.221], [8.539, 7.931, 21.709], [9.537, 0.963, 23.508], [4.661, 2.989, 17.389], [4.147, 1.092, 19.783], [6.125, 0.965, 22.76], [8.323, 2.713, 23.855], [3.181, 7.963, 23.692], [7.014, 6.218, 22.135], [4.906, 5.713, 17.11], [9.8, 2.811, 19.672], [1.852, 9.709, 23.734], [3.935, 8.015, 21.791], [7.015, 2.714, 22.136], [1.242, 2.5, 19.991], [8.321, 6.207, 23.85], [7.316, 6.224, 20.017], [1.62, 4.434, 19.685], [7.283, 2.786, 20.146], [8.869, 0.266, 17.414], [9.539, 4.463, 23.495], [1.086, 10.246, 17.35], [5.367, 2.62, 19.206], [3.177, 0.961, 23.681], [0.1, 2.705, 22.792], [5.135, 7.814, 19.067], [7.015, 9.715, 22.138], [8.501, 4.492, 21.722], [2.58, 6.062, 21.816], [8.32, 9.709, 23.861], [0.099, 6.211, 22.794], [0.099, 9.709, 22.803], [6.124, 7.965, 22.762], [0.812, 4.458, 24.568], [4.12, 4.49, 21.877], [4.143, 0.921, 21.902], [5.491, 5.895, 19.051], [8.603, 4.452, 19.501], [9.335, 4.134, 15.974], [6.777, 4.382, 18.311], [9.537, 7.963, 23.504], [8.629, 7.822, 19.513], [3.179, 4.465, 23.68], [9.844, 6.19, 19.895], [2.22, 6.565, 18.211], [2.756, 9.846, 21.936], [5.734, 9.5, 17.043], [9.499, 4.731, 17.758], [9.916, 9.183, 16.88], [5.111, 9.659, 21.192], [0.812, 0.963, 24.577], [5.308, 9.874, 18.928], [4.276, 4.417, 19.693], [10.424, 8.636, 18.978], [7.47, 9.525, 19.983], [1.851, 2.71, 23.728], [0.81, 7.958, 24.575], [8.492, 7.789, 17.409], [1.679, 9.669, 19.311], [1.846, 2.21, 18.095], [0.886, 8.211, 15.672], [2.564, 2.664, 21.753], [3.075, 1.749, 15.278], [3.776, 8.881, 14.563], [7.792, 4.475, 12.85], [8.807, 9.403, 14.978], [9.85, 3.642, 13.054], [2.326, 5.948, 15.499], [2.636, 4.443, 17.315], [7.821, 2.819, 16.282], [3.393, 9.607, 18.315], [1.874, 9.255, 13.653], [8.547, 0.998, 19.46], [3.371, 5.701, 12.97], [4.342, 4.149, 14.746], [6.912, 0.612, 16.196], [7.914, 8.702, 11.619], [3.854, 7.871, 16.736], [5.746, 2.223, 15.001], [7.997, 7.234, 15.091], [0.527, 3.109, 15.891], [6.659, 0.27, 11.103]]}, "structure_after_r2SCAN": {"cell_angstrom": [10.5, 10.5, 30.0], "elements": "O O Si O Si Si Si O O O O Si O O O O O O O Si O Si O Si O Si Si O O Si O Si O O O O O Si O O Si O Si Si O O Si O O O O Si Si O O O Si O Si O O O O O O O O Si O Si Si O O O O O Hf O O Hf Hf Hf O O Hf O O O O O Hf O O Hf Hf Hf Hf O O O O O Hf O Hf O O O Hf O O O O O O O Hf Hf Hf Hf Hf O Hf Hf O O O O O O Hf O O Hf O O O Hf O O Hf O O O O O La O O O La O O Lu Lu La O Lu O La O Lu O O", "tags": "10101110010010010110101010010010010000111011101000000100111001110110001011212111111121122221121212111121122121122222111111212111111121111221111111111111111111111111", "positions_angstrom": [[3.468, 1.471, 10.294], [4.858, 1.587, 7.892], [5.134, 7.035, 9.716], [4.294, 5.002, 6.97], [0.478, 3.485, 11.978], [4.519, 2.567, 14.171], [9.731, 10.243, 13.56], [9.667, 4.363, 6.374], [8.791, 8.791, 8.518], [1.561, 4.642, 12.063], [9.619, 6.216, 8.038], [8.195, 3.984, 6.995], [4.841, 6.289, 11.11], [8.882, 0.385, 5.423], [7.023, 5.058, 6.639], [10.314, 3.429, 10.463], [2.601, 3.229, 6.158], [3.977, 2.585, 12.615], [7.901, 2.659, 11.019], [2.325, 1.642, 6.259], [10.285, 5.994, 14.907], [7.65, 1.052, 6.269], [0.572, 0.276, 14.363], [9.894, 7.629, 8.774], [6.121, 7.516, 14.399], [5.708, 5.776, 7.227], [1.197, 8.036, 6.498], [1.675, 7.127, 13.113], [0.794, 8.129, 8.096], [0.125, 5.529, 6.944], [6.002, 8.425, 9.798], [8.999, 10.402, 8.523], [2.305, 1.253, 7.862], [2.984, 10.588, 12.352], [0.942, 1.291, 5.516], [7.701, 0.554, 7.821], [5.988, 5.991, 8.814], [3.509, 1.893, 8.769], [8.845, 0.78, 12.68], [8.774, 6.892, 12.886], [5.491, 8.922, 13.8], [0.524, 9.231, 5.646], [6.47, 9.237, 11.095], [2.907, 1.559, 11.812], [1.318, 0.528, 19.929], [8.339, 3.732, 8.592], [1.2, 6.698, 14.631], [3.242, 3.494, 8.778], [4.696, 9.592, 7.335], [5.389, 7.23, 6.565], [7.774, 2.646, 6.216], [4.857, 0.524, 6.634], [4.173, 8.086, 7.243], [8.34, 5.19, 10.701], [3.883, 7.493, 8.736], [3.593, 0.827, 5.65], [8.787, 3.776, 10.109], [1.379, 2.099, 12.036], [9.299, 7.935, 11.774], [1.544, 5.079, 7.604], [6.196, 0.616, 5.735], [10.295, 9.073, 12.541], [6.349, 10.199, 14.13], [10.041, 7.487, 10.404], [0.556, 6.672, 5.877], [9.147, 0.514, 10.025], [5.381, 8.813, 12.188], [10.387, 0.167, 6.003], [2.803, 8.039, 6.382], [2.924, 4.26, 7.373], [8.143, 1.041, 11.197], [10.269, 0.291, 7.613], [5.592, 2.647, 21.033], [8.992, 0.85, 21.34], [6.656, 4.385, 22.35], [2.818, 8.006, 20.007], [2.381, 6.132, 23.327], [5.561, 6.159, 20.914], [6.94, 1.012, 18.032], [1.832, 6.269, 19.597], [6.422, 3.907, 15.939], [1.726, 1.393, 15.922], [7.733, 5.167, 14.913], [9.069, 7.855, 21.309], [10.066, 0.883, 23.104], [5.047, 2.901, 17.049], [4.613, 1.016, 19.41], [6.654, 0.885, 22.357], [8.852, 2.633, 23.451], [3.71, 7.883, 23.288], [7.544, 6.138, 21.732], [5.318, 5.659, 16.793], [10.278, 2.741, 19.299], [2.381, 9.629, 23.33], [4.439, 7.937, 21.364], [7.544, 2.634, 21.732], [1.698, 2.45, 19.645], [8.85, 6.127, 23.447], [7.814, 6.141, 19.612], [2.116, 4.374, 19.35], [7.766, 2.716, 19.738], [9.419, 0.4, 17.029], [10.068, 4.383, 23.092], [1.586, 10.15, 16.976], [5.824, 2.542, 18.829], [3.706, 0.881, 23.278], [0.629, 2.625, 22.388], [5.57, 7.734, 18.787], [7.544, 9.635, 21.735], [9.034, 4.421, 21.328], [3.105, 5.998, 21.422], [8.849, 9.629, 23.457], [0.628, 6.131, 22.391], [0.628, 9.629, 22.4], [6.653, 7.885, 22.358], [1.341, 4.378, 24.164], [4.643, 4.4, 21.493], [4.666, 0.838, 21.508], [5.949, 5.814, 18.709], [9.104, 4.388, 18.994], [9.673, 4.019, 15.316], [7.184, 4.288, 17.933], [10.066, 7.883, 23.1], [9.111, 7.76, 19.152], [3.708, 4.385, 23.276], [10.336, 6.117, 19.411], [2.621, 6.51, 17.836], [3.286, 9.75, 21.553], [6.327, 9.324, 16.71], [9.828, 4.561, 17.223], [10.317, 9.218, 16.586], [5.628, 9.591, 20.81], [1.341, 0.883, 24.174], [5.808, 9.782, 18.541], [4.744, 4.333, 19.342], [10.829, 8.693, 18.638], [7.949, 9.478, 19.601], [2.38, 2.63, 23.325], [1.34, 7.878, 24.172], [8.89, 7.795, 17.104], [2.176, 9.621, 18.919], [2.221, 2.174, 17.736], [1.098, 8.184, 15.326], [3.087, 2.606, 21.376], [3.428, 1.716, 15.035], [3.94, 8.865, 14.366], [7.446, 4.844, 12.577], [8.931, 9.48, 14.785], [9.763, 3.678, 13.1], [2.518, 5.904, 15.141], [3.015, 4.365, 16.913], [8.165, 2.746, 15.805], [3.906, 9.538, 17.941], [2.035, 9.206, 13.457], [8.98, 0.966, 19.063], [3.4, 5.507, 12.74], [4.59, 4.175, 14.57], [7.317, 0.57, 15.77], [7.986, 8.793, 11.434], [4.257, 7.766, 16.416], [6.07, 2.268, 14.54], [8.163, 7.286, 15.002], [0.946, 3.116, 15.478], [6.682, 0.355, 11.0]]}, "run_times": ["melt and quench of 2 cells with the learned potential PET-MAD, 64 runs (164 atoms): 2,017 to 5,329 s each on 4 vCPUs (AMD EPYC, Intel Xeon).", "r²SCAN relaxation, 128 runs (164 atoms): 129 to 757 s each on 16 vCPUs (AMD EPYC, Intel Xeon).", "HSE06 single point, 4 runs (164 atoms): 446 to 732 s each on 16 vCPUs (AMD EPYC, Intel Xeon)."]}